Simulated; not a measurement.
{"formula": "Ca4MnO5", "space_group": "I4/m", "property": "dielectric response", "method": {"name": "r²SCAN+U (U = 1.7 eV on Mn) finite displacements for the vibrations and the Born charges, by forces and Berry phases, and HSE06 perturbation theory for the electronic permittivity, at 0 K, in its magnetic order", "program": "dft", "known_error": "In our tests of this method on magnetic insulators in which HSE06 gave a value, most of them with a U, the electronic permittivity was typically 5% from the measured one (12 crystals, whose mean errors reached 10%), and the static one typically 7% (15, many measured at room temperature, whose mean errors reached 21%)."}, "notes": ["The indices and the reflectance, at normal incidence, hold well below the gap and above the vibrations, and the polarisability is by Clausius and Mossotti's relation. A single permittivity is a mean over directions, and the single index and the reflectance follow from the mean electronic permittivity. The principal indices are listed lowest first, and the birefringence is their spread.", "Tensors have x along a and y in the plane of a and b, and a Born tensor is that of the atom at its site's listed position, with a row for each direction of the field. An element's sites are numbered in the structure's order.", "The listed frequencies are harmonic, at Γ and transverse, with each degenerate set given once. Stability away from Γ wasn't calculated.", "The remaining notes are on the crystal's structure and ground state.", "In our tests on oxides of divalent Mn or Ni, the gap in r²SCAN with a U was mostly too narrow, by up to 1.8 eV.", "r²SCAN+U can choose the wrong magnetic order, or give one to a crystal that really has none."], "caution": "Some of these results are doubtful; see the notes after them.", "structure": {"cell": {"a": 7.456, "c": 4.746}, "sites": [["Ca", "8h", 0.2027, 0.3994, 0], ["Mn", "2a", 0, 0, 0], ["O", "2b", 0, 0, 0.5], ["O", "8h", 0.0959, 0.7076, 0]], "relaxed_in": "r²SCAN+U (U = 1.7 eV on Mn)", "starting_structure": "a calculated one from the Alexandria database"}, "values": {"static_permittivity": 37.5, "electronic_permittivity": 3.56, "ionic_permittivity": 34.0, "refractive_index": 1.89, "principal_refractive_indices": [1.882, 1.882, 1.893], "birefringence": 0.011, "reflectance_below_the_gap": 0.094, "electronic_polarisability_Å3_per_formula_unit": 14.5, "static_permittivity_tensor": [[16.8, 0, 0], [0, 16.8, 0], [0, 0, 79.1]], "electronic_permittivity_tensor": [[3.54, 0, 0], [0, 3.54, 0], [0, 0, 3.58]], "born_charges_e": [{"site": "Ca", "mean": 2.36, "tensor": [[2.34, 0.07, 0], [0.07, 2.39, 0], [0, 0, 2.35]]}, {"site": "Mn", "mean": 2.29, "tensor": [[2.28, 0, 0], [0, 2.28, 0], [0, 0, 2.32]]}, {"site": "O1", "mean": -2.37, "tensor": [[-2.26, 0, 0], [0, -2.26, 0], [0, 0, -2.6]]}, {"site": "O2", "mean": -2.34, "tensor": [[-2.32, 0.05, 0], [0.04, -2.42, 0], [0, 0, -2.28]]}], "infrared_active_frequencies_cm-1": [54, 160, 245, 251, 298, 343, 369, 429], "permittivity_that_each_adds": [22.5, 2.02, 1.57, 3.87, 2.24, 1.15, 0.6, 0.08], "other_optical_frequencies_cm-1": [219, 226, 242, 247, 248, 300, 306, 356, 356, 358, 401, 432], "highest_polar_longitudinal_frequency_cm-1": 581}, "ground_state": {"method": "r²SCAN+U", "program": "dft", "energy_above_hull_meV_per_atom": 16, "magnetic_order": "antiferromagnetic"}, "notes_on_the_results": {"notes": ["Those differ slightly, which adds to the error of any difference between the runs, and can by itself fail a check.", "Perturbation theory here doesn't take r²SCAN with spin, so the electronic permittivity is HSE06's, on the same structure. The field's k-mesh was a little too coarse. So HSE06's response is corrected by half of the change that PBEsol+U shows from that mesh to a converged one, since HSE06's electronic permittivity changed by about that share in our tests. Uncorrected, the mean electronic permittivity is 3.52.", "Of the 34.0 that the ions add to the mean permittivity, 22.5 comes from the vibration at 54 cm⁻¹ (kinetic energy 59% Mn and 39% O) and 3.87 from that at 251 cm⁻¹ (58% Ca and 39% O). The polar vibrations' mean frequency, weighted by what each adds and taken over inverse squares, is 66 cm⁻¹.", "The lowest optical vibration's kinetic energy is 59% Mn and 39% O, and the highest one's 99% O.", "The structure's symmetry forbids piezoelectricity.", "For comparison, the crystal was relaxed again and calculated wholly in PBEsol, with a U of 3.9 eV on Mn. Its volume there is 1.5% smaller. Its gap on the k-mesh is then 3.28 eV. That gives a mean electronic permittivity of 4.06 and a static one of 27.0, with the lowest vibration at 79 cm⁻¹. That relaxation, and any run in PBEsol with phonons or Berry phases, count in this record's times, but not in its values."]}, "run_times": {"this_property": ["r²SCAN+U finite-difference Γ-point phonons with their ground state (40 atoms, 3×3×3 k-mesh, spin-polarised): 4.5 min on 16 vCPUs (AMD EPYC).", "r²SCAN+U single point with Berry-phase polarisation, 17 runs (40 atoms, 3×3×3 k-mesh, spin-polarised): 21 s to 3.6 min each on 4 vCPUs, summing to 37 min.", "HSE06 single point (40 atoms, 4 k-points, spin-polarised): 27 s on 16 vCPUs (AMD EPYC).", "HSE06 DFPT permittivity and Born charges with their ground state (40 atoms, 4 k-points, spin-polarised): 11 min on 32 vCPUs (AMD EPYC).", "PBEsol+U single point, 3 runs (40 atoms, spin-polarised): from 29 s (3×3×3 k-mesh) to 60 s (72 k-points) on 4 vCPUs (Intel Xeon 6975P-C), summing to 2.4 min.", "PBEsol+U single point with band energies, 6 runs (40 atoms, 72 k-points, spin-polarised): from 36 s (bands at 10 k-points) to 5.2 min (bands at 28 k-points) on 4 vCPUs, summing to 12 min.", "PBEsol+U DFPT permittivity and Born charges with their ground state (40 atoms, 4 k-points, spin-polarised): 7.3 min on 4 vCPUs (Intel Xeon 6975P-C).", "PBEsol+U DFPT permittivity and Born charges with their ground state (40 atoms, 3×3×3 k-mesh, further k-points of its own for the field's response, spin-polarised): 1.8 min on 4 vCPUs (Intel Xeon 6975P-C).", "PBEsol+U relaxation (40 atoms, 3×3×3 k-mesh, spin-polarised, 5 steps): 26 s on 4 vCPUs (Intel Xeon 6975P-C).", "PBEsol+U DFPT Γ-point phonons, permittivity and Born charges with their ground state (40 atoms, 3×3×3 k-mesh, further k-points of its own for the field's response, spin-polarised): 11 s on one H100 GPU.", "Together these used 11 vCPU-hours and 11 s of an H100."]}}